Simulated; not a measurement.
{"formula": "LaV2O6(IO3)", "space_group": "Pbcm", "property": "point defect", "of": {"defect": "interstitial H"}, "method": {"name": "DD-RSH-CAM supercell at one k-point, with the atoms held where r²SCAN left them after a search in PBEsol, and corrected for its size", "program": "VASP 6.6.1, with our DFT code for the band gap and the permittivities, and pydefect 0.10.1 for the correction"}, "notes": ["Charges from +1 to −1 were calculated, in a supercell of 104 atoms whose images lie 10.2 Å apart. There, at one mean-value k-point, away from Γ, VASP relaxed eleven defect structures with PBEsol, and then, with r²SCAN, the best at each charge that the defect held. A relaxation stops, often at its first step in the second functional, once it is predicted to gain under 4 meV more in the first or 8 meV in the second, and that gain is counted. One that runs out of steps may have up to 50 meV left. The size correction (after Kumagai and Oba) uses a static permittivity of 12 to 22 by axis.", "VASP then ran DD-RSH-CAM on three of the defect's structures and on the perfect cell, with the atoms held. Those are the states that were stable in r²SCAN or might become so, and the hybrid hasn't tested any other charge. The valence-band top is the perfect cell's highest level, moved by r²SCAN's step from its k-point to the true top, and the gap of 5.3 eV is DD-RSH-CAM's by our DFT code. These values leave out spin–orbit coupling, which hardly changes the ground state's gap. DD-RSH-CAM's share of exact exchange falls from 100% at short range to 24% at long range, which is the inverse of the crystal's electronic permittivity, and is half way between at 0.4 Å. Where a band edge is made of d levels whose shell isn't full, DD-RSH-CAM's gap can be far too wide: by 1 to 3 eV in the monoxides from MnO to NiO (Liu et al., 2020, J. Phys.: Condens. Matter 32, 015502). In our tests it is 0.7 eV too wide in TiO₂, whose shell is empty, and in LiCoO₂, whose cobalt has no moment, it is 6.5 eV where HSE06 gives 4.2.", "Only its likeliest places were calculated, so a lower one may have been missed. Only the nearest neighbours are listed, so longer bonds may be left out.", "The remaining notes are on the crystal's structure and ground state.", "In our tests on thirteen oxides of pentavalent V, the gap in r²SCAN was from 13% narrower than the measured one to 30% wider, and more often wider."], "caution": "Some of these results are doubtful; see the notes after them.", "values": {"host_band_gap_eV": 5.3, "stable_charges": [1, 0], "transition_levels": [{"charges": "+1/0", "above_valence_band_eV": 2.05, "below_conduction_band_eV": 3.26}]}, "structure": {"cell": {"a": 7.105, "b": 14.63, "c": 7.285}, "sites": [["La", "4d", 0.1521, 0.0485, 0.25], ["V", "4c", 0.4726, 0.25, 0], ["V", "4d", 0.1789, 0.7711, 0.25], ["I", "4d", 0.2961, 0.4421, 0.25], ["O", "4c", 0.7442, 0.25, 0], ["O", "4d", 0.0095, 0.6951, 0.25], ["O", "4d", 0.0833, 0.8735, 0.25], ["O", "4d", 0.4619, 0.7768, 0.25], ["O", "4d", 0.4773, 0.9953, 0.25], ["O", "8e", 0.1761, 0.5082, 0.0718], ["O", "8e", 0.3404, 0.1591, 0.0416]], "relaxed_in": "r²SCAN", "starting_structure": "a measured one from the Crystallography Open Database"}, "ground_state": {"method": "r²SCAN", "program": "our DFT code", "energy_above_hull_meV_per_atom": 0, "magnetic_order": "none"}, "notes_on_the_results": {"notes": ["As the Fermi level rises through the gap, the defect's charge goes from +1 to 0. (+1/0) lies 2.05 eV above the valence-band top and 3.26 eV below the conduction-band bottom. No negative state was found to be stable in the gap.", "Counting from the valence-band top, the study from r²SCAN's energies, in HSE06's gap of 4.0 eV, has (+1/0) at 2.50 eV; (0/−1) at 3.91 eV. That puts (+1/0) 1.46 eV and (0/−1) 0.04 eV below HSE06's conduction-band bottom. Not all of that study's levels are settled.", "At a charge of +1, it has 1 O at 1.00 Å. At a charge of 0, with one unpaired electron and 83% of the atoms' spin on one V, it has 1 O at 1.00 Å.", "At a charge of 0, DD-RSH-CAM leaves a force of 1.7 eV/Å, net of any in the perfect cell, on an atom, so that state might gain up to some tenths of an eV by relaxing."], "on_the_method": {"known_error": "This sort of defect wasn't checked systematically, but donors' levels deeper than 0.1 eV were 0.4 eV from measured ones on average, and anion vacancies' 0.2 eV."}}, "run_times": {"this_property": ["Our DFT code, r²SCAN DFPT permittivity and Born charges with their ground state (52 atoms, 24 k-points, further k-points of its own for the field's response): 37 s on 16 vCPUs (AMD EPYC).", "Our DFT code, RPA@r²SCAN dielectric matrix at one q-point with its ground state (52 atoms, 2 k-points, 3,159 empty bands, 100 eV screening cutoff): 5.7 min on 16 vCPUs (Intel Xeon).", "Our DFT code, DD-RSH-CAM single point (52 atoms, 18 k-points): 7.1 min on 32 vCPUs (Intel Xeon).", "Our DFT code, DD-RSH-CAM's screened stand-in single point with band energies (52 atoms, 18 k-points, bands at 1 k-point): 10 min on 32 vCPUs (Intel Xeon).", "Our DFT code, r²SCAN single point (52 atoms, 18 k-points): 28 s on 4 vCPUs (AMD EPYC).", "Our DFT code, HSE06 single point with band energies (52 atoms, 18 k-points, bands at 1 k-point): 7.7 min on 32 vCPUs (AMD EPYC).", "Our DFT code, r²SCAN single point with band energies (52 atoms, 24 k-points, bands at 4 k-points): 16 s on 16 vCPUs (AMD EPYC).", "Our DFT code, r²SCAN DFPT Γ-point phonons, permittivity and Born charges with their ground state (52 atoms, 24 k-points, further k-points of its own for the field's response): 6.4 min on 16 vCPUs (AMD EPYC).", "pydefect, finite-size charge corrections, 13 runs: 2 to 3 s each on 4 vCPUs, summing to 29 s.", "Its runs, timed or not, include those on the perfect crystal, and the semilocal search for the defect's structures."]}}